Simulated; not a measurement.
{"formula": "C12H14FeN4O6", "space_group": "P-1", "property": "band gap", "method": {"name": "HSE06, without phonons or spin–orbit coupling", "program": "dft", "known_error": "In our tests on 44 magnetic insulators of 3d metals, HSE06 missed the measured gap, mostly an edge of absorption, by 0.7 eV on average, and was usually too wide."}, "notes": ["Whether the gap is direct is judged in the zone of the magnetic cell, which is twice as large as the crystal's primitive cell and folds its bands.", "The remaining notes are on the crystal's structure and ground state.", "r²SCAN+rVV10 can choose the wrong magnetic order, or give one to a crystal that really has none."], "structure": {"cell": {"a": 5.021, "b": 6.241, "c": 12.153, "alpha": 104.09, "beta": 90.56, "gamma": 111.97}, "sites": [["Fe", "1a", 0, 0, 0], ["C", "2i", 0.0054, 0.1097, 0.7817], ["C", "2i", 0.0448, 0.1092, 0.6689], ["C", "2i", 0.1496, 0.7533, 0.1469], ["C", "2i", 0.2233, 0.8424, 0.7682], ["C", "2i", 0.2596, 0.8418, 0.6544], ["C", "2i", 0.3942, 0.6873, 0.5838], ["O", "2i", 0.172, 0.7748, 0.0448], ["O", "2i", 0.2498, 0.634, 0.1896], ["O", "2i", 0.3947, 0.2955, 0.0685], ["N", "2i", 0.0979, 0.9758, 0.8317], ["N", "2i", 0.1709, 0.9768, 0.6049], ["H", "2i", 0.0343, 0.7854, 0.3713], ["H", "2i", 0.2272, 0.5273, 0.5274], ["H", "2i", 0.3006, 0.737, 0.8088], ["H", "2i", 0.3734, 0.4461, 0.1086], ["H", "2i", 0.4627, 0.2163, 0.4706], ["H", "2i", 0.4369, 0.6799, 0.9741], ["H", "2i", 0.487, 0.373, 0.3632]], "relaxed_in": "r²SCAN+rVV10", "starting_structure": "a measured one from the Crystallography Open Database"}, "values": {"band_gap_eV": 1.78, "gap_type": "direct", "least_direct_gap_eV": 1.78}, "ground_state": {"method": "r²SCAN+rVV10", "program": "dft", "energy_above_hull_meV_per_atom": 184, "band_gap_eV": 0.68, "magnetic_order": "antiferromagnetic"}, "notes_on_the_results": {"notes": ["The remaining notes are on the crystal's structure and ground state.", "Its volume ends 8% smaller than in the measured structure from which it began. The calculation leaves out thermal and zero-point expansion."]}, "run_times": {"this_property": ["HSE06 single point with band energies (74 atoms, 16 k-points, bands at 4 k-points, spin-polarised): 89 s on 32 vCPUs (AMD EPYC)."]}}